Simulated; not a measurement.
{"series": "on bare monoclinic HfO₂(-111): M(NMe₂)₄ dissociates at its bond to NMe₂", "what_changes": "the central atom M", "about": "These values are gathered from the members' own records, and the series may have further members that aren't given here. A pair of members is compared in the methods that have both. The methods disagree on it if two put it in opposite orders, each by more than any stated margin, and it's otherwise too close to tell if one is within that margin. Signs are counted likewise. A percentage is null where the mean size is within the margin. Agreement between methods doesn't show that they're right.", "quantities": [{"quantity": "the adsorption energy, in eV", "methods_and_checks": ["Plane-wave PAW DFT on slabs in the DFT code, with no zero-point terms. A learned potential proposed the structures, r²SCAN+rVV10 converged them, and any other method is a single point on those. This sort of step missed our check against measurements. Against 2 measured activation energies of water's and methanol's sticking on Si(001), with zero-point terms added, r²SCAN+rVV10 was off by 0.45 eV on average (123% of their mean size), and too low in each. On the same structures the error was 0.27 eV (74%) in HSE06-D3(BJ), 0.33 eV (92%) in rev-vdW-DF2, 0.15 eV (40%) in RPBE. An apparent activation energy of sticking is only a rough measure of the saddle's energy from the gas. No precursor was checked. RPBE has no dispersion term, so can put a state that dispersion binds, as it does a large adsorbed molecule, far too high. The methods' agreement is therefore also counted without it."], "members": [{"member": "Hf", "note": "Its own record lists a doubt. Its path starts with one bond already parted, for which no saddle was located.", "r²SCAN+rVV10": -3.91, "HSE06-D3(BJ)": -4.05, "rev-vdW-DF2": -3.16, "RPBE": -0.06, "ωB97M-V": -4.24}, {"member": "Sn", "note": "Its own record lists a doubt. Its path starts with one bond already parted, for which no saddle was located.", "r²SCAN+rVV10": -3.48, "HSE06-D3(BJ)": -3.51, "rev-vdW-DF2": -2.78, "RPBE": 0.24, "ωB97M-V": -3.61}, {"member": "Zr", "note": "Its own record lists a doubt. Its path starts with one bond already parted, for which no saddle was located.", "r²SCAN+rVV10": -3.87, "HSE06-D3(BJ)": -4.03, "rev-vdW-DF2": -3.16, "RPBE": -0.06, "ωB97M-V": -4.21}], "agreement": {"margin": 0.03, "all methods but RPBE": {"on_each_member's_sign": {"agree": 3, "disagree": 0}, "on_each_pair's_order": {"agree": 2, "disagree": 0, "too_close_to_tell": 1}}, "all methods": {"on_each_member's_sign": {"agree": 2, "disagree": 1}, "on_each_pair's_order": {"agree": 2, "disagree": 0, "too_close_to_tell": 1}}, "HSE06-D3(BJ) against r²SCAN+rVV10": {"on_each_member's_sign": {"agree": 3, "disagree": 0}, "on_each_pair's_order": {"agree": 2, "disagree": 0, "too_close_to_tell": 1}, "mean_difference": -0.11, "mean_absolute_difference_as_percent_of_the_mean_size": 2.9, "mean_absolute_difference_in_changes_between_members_as_percent_of_their_mean_size": 30.2}, "rev-vdW-DF2 against r²SCAN+rVV10": {"on_each_member's_sign": {"agree": 3, "disagree": 0}, "on_each_pair's_order": {"agree": 2, "disagree": 0, "too_close_to_tell": 1}, "mean_difference": 0.72, "mean_absolute_difference_as_percent_of_the_mean_size": 19.2, "mean_absolute_difference_in_changes_between_members_as_percent_of_their_mean_size": 11.6}, "ωB97M-V against r²SCAN+rVV10": {"on_each_member's_sign": {"agree": 3, "disagree": 0}, "on_each_pair's_order": {"agree": 2, "disagree": 0, "too_close_to_tell": 1}, "mean_difference": -0.267, "mean_absolute_difference_as_percent_of_the_mean_size": 7.1, "mean_absolute_difference_in_changes_between_members_as_percent_of_their_mean_size": 48.8}, "RPBE against r²SCAN+rVV10": {"on_each_member's_sign": {"agree": 2, "disagree": 1}, "on_each_pair's_order": {"agree": 2, "disagree": 0, "too_close_to_tell": 1}, "mean_difference": 3.79, "mean_absolute_difference_as_percent_of_the_mean_size": 101.1, "mean_absolute_difference_in_changes_between_members_as_percent_of_their_mean_size": 30.2}}}, {"quantity": "the reaction energy, in eV", "methods_and_checks": ["Plane-wave PAW DFT on slabs in the DFT code, with no zero-point terms. A learned potential proposed the structures, r²SCAN+rVV10 converged them, and any other method is a single point on those. This sort of step missed our check against measurements. Against 2 measured activation energies of water's and methanol's sticking on Si(001), with zero-point terms added, r²SCAN+rVV10 was off by 0.45 eV on average (123% of their mean size), and too low in each. On the same structures the error was 0.27 eV (74%) in HSE06-D3(BJ), 0.33 eV (92%) in rev-vdW-DF2, 0.15 eV (40%) in RPBE. An apparent activation energy of sticking is only a rough measure of the saddle's energy from the gas. No precursor was checked. RPBE has no dispersion term, so can put a state that dispersion binds, as it does a large adsorbed molecule, far too high. The methods' agreement is therefore also counted without it."], "members": [{"member": "Hf", "note": "Its own record lists a doubt.", "r²SCAN+rVV10": -4.19, "HSE06-D3(BJ)": -4.4, "rev-vdW-DF2": -3.45, "RPBE": -0.43, "ωB97M-V": -4.45}, {"member": "Sn", "note": "Its own record lists a doubt.", "r²SCAN+rVV10": -3.73, "HSE06-D3(BJ)": -3.83, "rev-vdW-DF2": -3.09, "RPBE": -0.28, "ωB97M-V": -3.84}, {"member": "Zr", "note": "Its own record lists a doubt.", "r²SCAN+rVV10": -4.21, "HSE06-D3(BJ)": -4.44, "rev-vdW-DF2": -3.5, "RPBE": -0.49, "ωB97M-V": -4.47}], "agreement": {"margin": 0.03, "all methods but RPBE": {"on_each_member's_sign": {"agree": 3, "disagree": 0}, "on_each_pair's_order": {"agree": 2, "disagree": 0, "too_close_to_tell": 1}}, "all methods": {"on_each_member's_sign": {"agree": 3, "disagree": 0}, "on_each_pair's_order": {"agree": 2, "disagree": 0, "too_close_to_tell": 1}}, "HSE06-D3(BJ) against r²SCAN+rVV10": {"on_each_member's_sign": {"agree": 3, "disagree": 0}, "on_each_pair's_order": {"agree": 2, "disagree": 0, "too_close_to_tell": 1}, "mean_difference": -0.18, "mean_absolute_difference_as_percent_of_the_mean_size": 4.5, "mean_absolute_difference_in_changes_between_members_as_percent_of_their_mean_size": 27.1}, "rev-vdW-DF2 against r²SCAN+rVV10": {"on_each_member's_sign": {"agree": 3, "disagree": 0}, "on_each_pair's_order": {"agree": 2, "disagree": 0, "too_close_to_tell": 1}, "mean_difference": 0.697, "mean_absolute_difference_as_percent_of_the_mean_size": 17.2, "mean_absolute_difference_in_changes_between_members_as_percent_of_their_mean_size": 20.8}, "ωB97M-V against r²SCAN+rVV10": {"on_each_member's_sign": {"agree": 3, "disagree": 0}, "on_each_pair's_order": {"agree": 2, "disagree": 0, "too_close_to_tell": 1}, "mean_difference": -0.21, "mean_absolute_difference_as_percent_of_the_mean_size": 5.2, "mean_absolute_difference_in_changes_between_members_as_percent_of_their_mean_size": 31.2}, "RPBE against r²SCAN+rVV10": {"on_each_member's_sign": {"agree": 3, "disagree": 0}, "on_each_pair's_order": {"agree": 2, "disagree": 0, "too_close_to_tell": 1}, "mean_difference": 3.64, "mean_absolute_difference_as_percent_of_the_mean_size": 90.1, "mean_absolute_difference_in_changes_between_members_as_percent_of_their_mean_size": 64.6}}}]}